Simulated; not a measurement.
{"formula": "KNbI3Cl3", "space_group": "R3m", "property": "electric field gradients and quadrupole couplings", "method": {"name": "r²SCAN+rVV10", "program": "dft", "known_error": "In our tests on 74 crystals, 83 quadrupole couplings of various elements lay typically 10% from the measured ones, and within 25% four times in five, though small ones can be far off."}, "notes": ["The gradients are for atoms at rest. Vzz is the tensor's principal value of largest size. A coupling is the size of eQVzz/h, for the isotope's tabulated quadrupole moment Q (Stone, IAEA, INDC(NDS)-0833, 2021).", "Spin–orbit coupling is left out, which can move the gradients at and beside I. In our tests it moved some heavy elements' by next to nothing, and Bi's in Bi₂Se₃ by over half.", "The remaining notes are on the crystal's structure and ground state.", "With spin–orbit coupling a gap in r²SCAN+rVV10 is usually too narrow, so it needn't be nearer the real one than the gap without."], "caution": "The crystal's structure or ground state is in some doubt; see the notes after the results.", "structure": {"cell": {"a": 7.779, "c": 17.667}, "sites": [["K", "3a", 0, 0, 0], ["Nb", "3a", 0, 0, 0.2361], ["I", "9b", 0.1659, 0.8341, 0.3271], ["Cl", "9b", 0.1887, 0.8113, 0.8264]], "relaxed_in": "r²SCAN+rVV10", "starting_structure": "a calculated one, made by putting other elements into a structure from the Materials Project or the Crystallography Open Database and relaxing it with the learned potential PET-OMat"}, "values": {"sites": {"K": {"Vzz_1e21_V_per_m2": 0.21, "asymmetry": 0.0, "isotope": "39K", "quadrupole_coupling_size_MHz": 0.304, "highest_NQR_line_MHz": 0.152}, "Nb": {"Vzz_1e21_V_per_m2": 0.017, "asymmetry": 0.0, "isotope": "93Nb", "quadrupole_coupling_size_MHz": 0.134, "highest_NQR_line_MHz": 0.022}, "I": {"Vzz_1e21_V_per_m2": 27.6, "asymmetry": 0.31, "isotope": "127I", "quadrupole_coupling_size_MHz": 460, "highest_NQR_line_MHz": 135}, "Cl": {"Vzz_1e21_V_per_m2": 7.53, "asymmetry": 0.37, "Vzz_axis": "towards a neighbouring Nb", "isotope": "35Cl", "quadrupole_coupling_size_MHz": 14.9, "highest_NQR_line_MHz": 7.61}}}, "ground_state": {"method": "r²SCAN+rVV10", "program": "dft", "energy_above_hull_meV_per_atom": 74, "magnetic_order": "none"}, "notes_on_the_results": {"notes": ["By Löwdin's projections, Cl's p orbital along the axis of Vzz holds 1.71 electrons, and the two across it 1.84 each on average. These counts move charge from anions to cations, so they compare only between sites with like neighbours, and to about 0.03 electron. In our tests an imbalance of under 0.2 electron followed the gradient poorly.", "The remaining notes are on the crystal's structure and ground state.", "The crystal's relaxation moved far from the starting structure.", "At its size, the gap in r²SCAN+rVV10 is typically 20 to 40% too narrow, by our tests, and can be under half the real one."]}, "run_times": {"this_property": ["r²SCAN+rVV10 single point with electric field gradients (8 atoms, 5×5×5 k-mesh): 29 s on 4 vCPUs (Intel Xeon).", "r²SCAN+rVV10 single point (8 atoms, 5×5×5 k-mesh): 34 s on 4 vCPUs (Intel Xeon).", "Together these used 4.2 vCPU-minutes."]}}